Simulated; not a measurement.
{"formula": "Cu3S2Cl2", "space_group": "P2/m", "property": "band gap", "method": {"name": "HSE06, without phonons or spin–orbit coupling", "program": "dft", "known_error": "In our tests HSE06 left no gap in two magnets that are measured to have one of about 1 eV or more."}, "notes": ["The calculation keeps the crystal's symmetry, so it could miss a gap that needs orbitals or charges to order, or atoms to pair.", "The remaining notes are on the crystal's structure and ground state.", "r²SCAN binds monovalent Cu in halides too weakly against divalent Cu and the metal, by 0.3 to 0.5 eV for each Cu atom in our tests against measurement. So it makes the real CuCl, CuBr and CuI unstable, and halides with less Cu too stable."], "caution": "The crystal's structure or ground state is in some doubt; see the notes after the results.", "structure": {"cell": {"a": 5.724, "b": 3.704, "c": 6.303, "beta": 108.08}, "sites": [["Cu", "1a", 0, 0, 0], ["Cu", "2n", 0.3603, 0.5, 0.6812], ["S", "2m", 0.3347, 0, 0.868], ["Cl", "2n", 0.2011, 0.5, 0.2993]], "relaxed_in": "r²SCAN", "starting_structure": "a calculated one from the Alexandria database"}, "values": {"band_gap_eV": 0.0, "sizes_of_the_largest_moments_within_atomic_spheres_μB": {"Cu": 0.23}}, "ground_state": {"method": "r²SCAN", "program": "dft", "energy_above_hull_meV_per_atom": 29, "band_gap_eV": 0.0, "magnetic_order": "antiferromagnetic", "kind_of_order_is_decided_in_this_method": false}, "notes_on_the_results": {"notes": ["The remaining notes are on the crystal's structure and ground state.", "The magnetic order is undecided, since the lowest states are too close to rank with confidence. Only some starts reach its moments, and DFT often gives such a metal moments that the real one lacks, so this one's may not be real."]}, "run_times": {"this_property": ["HSE06 single point with band energies (14 atoms, 60 k-points, bands at 7 k-points, spin-polarised): 2.9 min on 16 vCPUs (Intel Xeon).", "PBEsol+U single point (14 atoms, 12 k-points, spin-polarised): 11 s on 4 vCPUs (Intel Xeon).", "HSE06 single point (14 atoms, 60 k-points, spin-polarised): 2.0 min on 16 vCPUs (Intel Xeon).", "Together these used 78 vCPU-minutes."]}}